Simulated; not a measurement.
{"formula": "Sr2CdBiAs", "space_group": "Cmc2_1", "property": "effective masses", "method": {"name": "r²SCAN+rVV10 without spin–orbit coupling or phonons, as the bare bands' conductivity masses, averaged over each edge's carriers at 300 K", "program": "The DFT code and BoltzTraP2 26.3.1"}, "notes": ["A carrier's mass is the harmonic mean over directions.", "The distance to the next band is the least at one k-point, among the states within 0.1 eV of the edge.", "A density-of-states mass gives the effective density of states at 300 K, and can lie under the conductivity mass where a band isn't parabolic.", "Spin–orbit coupling on its heavy atoms can change the masses markedly.", "The remaining notes are on the crystal's structure and ground state.", "The ground state's two gaps alone don't show whether spin–orbit coupling has inverted the bands.", "Without spin–orbit coupling, the gap in r²SCAN+rVV10 of a compound of Pb, Bi or Po can be far wider than the real one, as it is in PbTe and Bi₂Te₃.", "With spin–orbit coupling a gap in r²SCAN+rVV10 is usually too narrow, unless the bands are inverted, so it needn't be nearer the real one than the gap without."], "caution": "Some of these results are doubtful; see the notes after them.", "structure": {"cell": {"a": 4.638, "b": 18.202, "c": 7.381}, "sites": [["Sr", "4a", 0, 0.0215, 0], ["Sr", "4a", 0, 0.1891, 0.2953], ["Cd", "4a", 0, 0.4051, 0.1536], ["Bi", "4a", 0, 0.1769, 0.7741], ["As", "4a", 0, 0.4404, 0.7856]], "relaxed_in": "r²SCAN+rVV10", "starting_structure": "a calculated one, made by putting other elements into a structure from the Materials Project or the Crystallography Open Database and relaxing it with the learned potential PET-OMat"}, "values": {"electron_mass_mₑ": 0.1, "electron_masses_by_direction_mₑ": {"along b": 0.098, "along c": 0.1, "along a": 0.11}, "electron_density_of_states_mass_mₑ": 0.091, "effective_density_of_conduction_states_at_300_K_per_cm3": 6.8e+17, "conduction_bottom_at": "Γ", "distance_to_the_next_conduction_band_eV": 0.49, "hole_mass_mₑ": 0.23, "hole_masses_by_direction_mₑ": {"along a": 0.1, "along b": 0.44, "along c": 0.75}, "hole_density_of_states_mass_mₑ": 0.3, "effective_density_of_valence_states_at_300_K_per_cm3": 4e+18, "valence_top_at": "Γ", "distance_to_the_next_valence_band_eV": 0.06}, "ground_state": {"method": "r²SCAN+rVV10", "program": "dft", "energy_above_hull_meV_per_atom": 12, "magnetic_order": "none"}, "notes_on_the_results": {"notes": ["Spin–orbit coupling may invert these bands, which would make these masses false."], "on_the_method": {"known_error": "Spin–orbit coupling takes much of this crystal's gap, so these masses can be far off, which our tests don't cover."}}, "run_times": {"this_property": ["r²SCAN+rVV10 single point with band energies, 6 runs (10 atoms, 120 k-points): from 13 s (bands at 149 k-points) to 42 s (bands at 320 k-points) on 16 vCPUs, summing to 2.7 min.", "BoltzTraP2, band interpolation and Boltzmann transport (10 atoms, 5 bands, 380 irreducible k-points): 9 s on 4 vCPUs (AMD EPYC).", "Together these used 44 vCPU-minutes."]}}